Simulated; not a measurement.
{"formula": "Li3TiF6", "space_group": "C2/c", "property": "surface energy and band edges", "of": {"face": "(1 1 0)", "terminations": ["F (out of 4 F), with Li at 0.26 Å beneath it as cut", "3 F (out of 4 F), with 2 F at 0.17 Å beneath it as cut"]}, "method": {"name": "r²SCAN+U (U = 1.4 eV on Ti) on a slab", "program": "dft", "known_error": "Magnets with a gap are untested, and on ten faces of other crystals ionisation energies were on average 0.8 eV too low in r²SCAN and 0.4 eV off in HSE06, and up to 1.7 and 1.1 too low. No slab in those tests had a U."}, "notes": ["The slab was started in the crystal's magnetic order, and no other was tried at the face.", "The band edges are the crystal's own, and leave out the face's states in the gap, which either side may hold.", "The moments are sizes, for each element's outermost atoms, however deep those lie. Each is within a sphere whose radius is about 0.4 of its atom's shortest bond, so a change in that bond at the face changes the value by that alone.", "The cut shares one plane's atoms unevenly between the two sides, and a face that ends in a whole plane can have very different values.", "The cut breaks 15.5 Li–F (1.84 to 2.20 Å) and 3.6 Ti–F (1.96 to 2.02 Å) bonds per nm², for the two new faces together.", "The slab's two sides differ, so its energy and stress are their means, and any pair of numbers is in the order of the terminations.", "The slab is bare and stoichiometric. A learned potential (PET-OMat) chose its cut and starting positions, from which r²SCAN+U relaxed it, with its middle held. A reconstruction may have been missed.", "The remaining notes are on the crystal's structure and ground state.", "In our tests on five chlorides and bromides, the gap in r²SCAN with a U was up to 1.5 eV too narrow. We have tested no fluoride, whose gap may be several eV too narrow.", "r²SCAN+U can choose the wrong magnetic order, or give one to a crystal that really has none.", "A U can give moments to a compound with one d electron that really has none, as it does the metal SrVO₃, and VO₂, whose ions really pair."], "caution": "Some of these results are doubtful; see the notes after them.", "values": {"mean_surface_energy_J_per_m2": 0.67, "ionisation_energy_eV": [4.87, 4.84], "electron_affinity_eV": [2.74, 2.71], "filled_surface_states_above_valence_top_eV": 0.44, "empty_surface_states_below_conduction_bottom_eV": 0.33, "mean_tensile_surface_stress_averaged_over_directions_N_per_m": 0.2, "outer_atoms_move_out_from_slab_middle_A": [{"F": -0.05}, {"F": {"least": -0.26, "greatest": -0.1}}], "moment_within_spheres_of_topmost_atoms_μB": [{"Ti": 0.69}, {"Ti": 0.68}], "their_moment_within_spheres_in_the_crystal_μB": [{"Ti": 0.71}, {"Ti": 0.7}]}, "structure": {"cell": {"a": 14.284, "b": 8.779, "c": 10.047, "beta": 97.86}, "sites": [["Li", "4e", 0, 0.1929, 0.25], ["Li", "8f", 0.0154, 0.3477, 0.5159], ["Li", "8f", 0.1414, 0.1555, 0.7815], ["Li", "8f", 0.1701, 0.3031, 0.0454], ["Li", "8f", 0.203, 0.1432, 0.428], ["Ti", "4a", 0, 0, 0], ["Ti", "8f", 0.1596, 0.4978, 0.2882], ["F", "8f", 0.0748, 0.1694, 0.4289], ["F", "8f", 0.075, 0.0005, 0.1729], ["F", "8f", 0.0772, 0.1713, 0.9385], ["F", "8f", 0.0801, 0.4897, 0.9366], ["F", "8f", 0.0857, 0.3346, 0.181], ["F", "8f", 0.0959, 0.3403, 0.6846], ["F", "8f", 0.2316, 0.3299, 0.8839], ["F", "8f", 0.2393, 0.3446, 0.3901], ["F", "8f", 0.2497, 0.0249, 0.8501]], "relaxed_in": "r²SCAN+U (U = 1.4 eV on Ti)", "starting_structure": "a calculated one from the Materials Project", "slab": {"atoms": 180, "thickness_A": 22.4, "surface_cell": {"a": 8.38, "b": 10.05, "gamma": 96.7}}}, "ground_state": {"method": "r²SCAN+U", "program": "dft", "energy_above_hull_meV_per_atom": 2, "magnetic_order": "ferromagnetic", "kind_of_order_is_decided_in_this_method": false}, "notes_on_the_results": {"notes": ["Relaxing forms new Li–F bonds of 1.85 Å in place of severed ones.", "It moves Li atoms by up to 1.4 Å, so the values are of a face that has rearranged, and may no longer end as it was cut.", "A calculation of the band edges in HSE06 failed.", "In the slab's middle, the orbitals that have a U started from the crystal's own filling. Near its faces they went on from a thinner slab's, which had started from that too. The free atoms were slightly shaken. Some or all of the outer Ti ions ended in another filling than the crystal's. The outer ions' other fillings weren't searched, and one may lie lower.", "Another cut of this face, which the learned potential puts about as low or lower, wasn't calculated to the end or failed a check.", "The remaining notes are on the crystal's structure and ground state.", "The magnetic order is undecided, since the lowest states are too close to rank with confidence."]}, "run_times": {"this_property": ["The learned potential PET-OMat, first guess at the structure, which DFT may not use (60 atoms): 10 s on 4 vCPUs (AMD EPYC).", "The learned potential PET-OMat, screening and relaxations of candidate slabs, 8 runs: from 6 s (at most 96 atoms) to 12 min (at most 200 atoms, 13 faces) on 16 vCPUs, summing to 23 min.", "r²SCAN+U relaxation in a fixed cell, 8 runs (spin-polarised): from 97 s (60 atoms, 24 k-points, 6 steps) to 14 min (180 atoms, 4 k-points, cell with vacuum, 8 steps) on 16 vCPUs (Intel Xeon), summing to 62 min.", "r²SCAN+U relaxation in a fixed cell, 2 runs (300 atoms, 4 k-points, spin-polarised, cell with vacuum): 14 min (6 steps) and 15 min (7 steps) on 32 vCPUs (Intel Xeon).", "r²SCAN+U single point, 19 runs (spin-polarised): from 19 s (60 atoms, 3×3×3 k-mesh) to 26 min (180 atoms, 6 k-points, cell with vacuum) on 16 vCPUs, summing to 1.7 h.", "r²SCAN+U single point, 2 runs (180 atoms, spin-polarised, cell with vacuum): 44 min (49 k-points) and 49 min (42 k-points) on 32 vCPUs (Intel Xeon).", "r²SCAN+U single point with band energies, 4 runs (spin-polarised): from 16 s (60 atoms, 16 k-points, bands at 1 k-point) to 38 min (300 atoms, 4 k-points, bands at 14 k-points, cell with vacuum) on 16 vCPUs, summing to 63 min.", "HSE06 single point (60 atoms, 16 k-points, spin-polarised): 74 s on 32 vCPUs (Intel Xeon).", "HSE06 single point, with its SCF unconverged, 3 runs (spin-polarised, cell with vacuum): from 28 min (120 atoms, 4 k-points) to 67 min (180 atoms, 2 k-points) on 32 vCPUs (Intel Xeon), summing to 2.6 h.", "HSE06 single point, 2 runs (180 atoms, 2 k-points, spin-polarised, cell with vacuum): 6.4 to 7.4 h each on 32 vCPUs (Intel Xeon).", "HSE06 single point, unfinished (120 atoms, 4 k-points, spin-polarised, cell with vacuum): 20 h on 32 vCPUs (Intel Xeon).", "Together these used 1299 vCPU-hours.", "These runs were for 5 cuts of its faces together."]}}